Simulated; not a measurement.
{"title": "HF breaking the last Ge–Si back bond of (*Si)GeHCl₂, on Si(111), with one H on each top Si atom", "sort": "cleavage of the last back bond", "process": "chemical etching, by neutral molecules or atoms in a vacuum, with no ions, light or solvent", "equation": "(*Si)GeHCl₂ + HF(g) → *SiH + GeHCl₂F(g)", "notation": "A star marks an atom that is bound to the rest of the solid, a dot a dangling bond, and (g) one molecule or atom in the gas.", "surface": "Si(111), with one H on each top Si atom. In place of one H, a further Ge atom with H, Cl and Cl was bound to the surface.", "molecules": ["HF, hydrogen fluoride"], "series": [{"series": "A molecule breaks one of a surface atom's bonds (the proton's relay: none; the surface: Si(111), with one H on each top Si atom; the site: 1; the bond: to *Si (a back bond); the atom's end groups: HCl₂; the atom's bonds to the solid: 1; the added atom: Ge)", "what_changes": "the etchant", "here": "HF"}, {"series": "A molecule breaks one of a surface atom's bonds (the etchant: HF; the surface: Si(111), with one H on each top Si atom; the site: 1; the bond: to *Si (a back bond); the atom's end groups: HCl₂; the atom's bonds to the solid: 1; the added atom: Ge)", "what_changes": "the proton's relay", "here": "none"}, {"series": "A molecule breaks one of a surface atom's bonds (the etchant: HF; the proton's relay: none; the surface: Si(111), with one H on each top Si atom; the site: 1; the bond: to *Si (a back bond); the atom's bonds to the solid: 1; the added atom: Ge)", "what_changes": "the atom's end groups", "here": "HCl₂"}], "method": {"slab": "The slab was cut from the bulk crystal, with 3 bilayers and an H-capped back. The lowest bilayer and its H are held. For this record DFT relaxed all but the 27 held atoms of the slab's 75 (GeSi₅₄H₁₈Cl₂), in a periodic cell of 11.53 by 11.53 Å at 120° (1.15 nm²) that is 27.5 Å high. The cell's sides and the held atoms' places were set beforehand, with our DFT code, another plane-wave PAW code.", "dft": "Plane-wave PAW DFT in VASP 6.6.1, with a cutoff of 500 eV, a 2×2 mesh of k-points shifted from Γ by 0.5 and 0.5 of a step, Gaussian smearing of 0.01 eV and a dipole correction. Each gas is one molecule in a box, at the same cutoff. The PAW datasets are VASP's Cl_h, F_GW_new, Ge_d, H_GW and Si, whose projectors are applied in real space on slabs. Structures were converged on r²SCAN+rVV10's own forces, to 0.03 eV/Å unless a doubt says otherwise, by our optimiser, in which a learned potential only chooses the next point. Each energy is then a single point from a fresh start, with its total moment held at a whole number. Where a closed shell on a slab had orbitals that polarise easily, or a narrow gap, a start with opposed moments was tried too, and a triplet if that won, if the gap was narrow or, in r²SCAN+rVV10, if one atom had filled and empty levels close together. A molecule with a small gap was tried at other total moments. Other methods began from r²SCAN+rVV10's moments, and on a slab kept an open shell's total. The lowest state is given, and that search can miss a lower one. The values in HSE06-D3(BJ), rev-vdW-DF2 and RPBE are such single points on r²SCAN+rVV10's structures, and not those methods' own minima or saddles. RPBE has no dispersion term, so can put a state that dispersion binds, as it does a large adsorbed molecule, far too high. Short launches in RPBE start each run, seed its spins, and print the charges of r²SCAN+rVV10's orbitals, which they then hold still. Their energies and forces, of which VASP can warn, aren't used. HSE06's exact exchange is on VASP's coarser grid (PRECFOCK = Fast), which by an estimate puts about 1% of such cases off by 0.02 to 0.05 eV, or over 10% of a small value.", "search": "Paths were searched with the potential PET-MAD (PET-MAD-S 1.6, learned from r²SCAN without spin), with D3(BJ) added. From 1 choice of reacting atoms it relaxed 112 poses with the bonds half made, tried to climb from 16 of them to saddles, and drove the bonds from 10 other starts, and found 23 paths, repeats included. 2 of the lowest paths were then tried in DFT. The record gives one that runs downhill from the gas if there is one, and otherwise the lowest, preferring those without side reactions. Each saddle has a negative curvature in DFT, and was followed down on both sides. A lower path, or another reaction altogether, may exist. Any barrier between the gas and the path's start wasn't searched for in DFT. Beside those counts, a second search from 38 new starts, with another learned potential, offered DFT one further path. The lowest product was also sought by a second search, from new starts.", "clusters": "A value “on a cluster” is the slab's in HSE06-D3(BJ), plus the named method's less HSE06-D3(BJ)'s on H11Cl2FGeSi4, which is cut from each structure around the reacting atoms, with H on its 9 cut bonds. A gas is its own cluster. Those runs are PySCF's, all-electron and scalar-relativistic (X2C), with density fitting and no counterpoise correction. The functionals are in x2c-TZVPPall with added diffuse functions, and the VV10 and rVV10 terms are evaluated on densities that were converged without them. CCSD(T) is on restricted Hartree–Fock orbitals in x2c-TZVPPall, with a frozen core, and without the empty natural orbitals that MP2 and HSE06 hardly fill. MP2 adds those orbitals and the step to x2c-QZVPPall with diffuse functions, without extrapolating. Whatever the cluster leaves out, such as most of a molecule's binding by dispersion, stays the hybrid's. As a test of the cut, the change from r²SCAN+rVV10 to HSE06-D3(BJ) in the barrier differs by 0.00 eV between cluster and slab, or 0% of that value. In six steps of deposition, ωB97M-V's values on a cluster lay a mean 0.07 eV (6%) from its values on the whole slab in our DFT code, mostly binding more, and 0.19 eV (25%) for one adsorption.", "zero_point_terms": "They are harmonic, from the vibrations of 10 atoms at and around the reacting bonds, with all the others held. DFT's are from central differences of 0.03 Å, which soften the turning of an X–H, so that a free H₂'s or HF's reads up to about 200i cm⁻¹. "}, "known_errors": ["Where 17 saddles from the same search were set against experiments, mostly for small molecules on silicon and metals, r²SCAN+rVV10's energy from the gas was off by 0.38 eV on average (70% of their mean size), and too low in 16. Against seven measured activation energies of eliminations from silanes, halodisilanes and germanes in the gas, r²SCAN+rVV10 with zero-point terms was off by 0.18 eV on average (8%), and missed our mark on the changes between like reactions (0.28 eV off, or about 100% of their mean size). On those molecules ωB97M-V (7%) and CCSD(T) (5%) met our marks. The highest step of one atom's removal didn't predict the measured activation energies of eight whole etches of Si and SiO₂, and missed our mark. Three of those, all by halogens or their atoms, had a stage for which no path to a stable product was found, and the other five were off by 0.8 eV on average (about 80%). These checks, and any counts of repeated searches, are from calculations in our DFT code, another code. The quickest 26 of 28 steps that were searched afresh in both codes had the same sort of outcome, though in one a search found only a part of the path. Their r²SCAN+rVV10 barriers and other energies differed by a mean 0.018 eV (under 2%), and by at most 0.05 eV but for two reaction energies (0.13 and 0.28 eV), whose searches probably found different products. The other 2 weren't compared.", "In a random 44 steps with a whole barrier, a harder search from another seed moved that by a mean 0.04 eV (3%), and lowered no highest saddle by over 0.05 eV, but in two it found only a barrier 0.3 or 0.5 eV (5 or 48%) higher. Of eight with a partial or stray path, it lowered one by 1.05 eV (75% of those barriers' mean). Of 11 with no barrier, it gave a saddle in one. ", "Energies are electronic ones, extrapolated to no smearing, with no zero-point, thermal or entropy terms and no spin–orbit coupling. They hold for this slab and coverage, and the slab's size wasn't varied for this case."], "reacting_bonds": {"mechanism_searched": "The reacting Ge atom gains F, and the Si atom from which it parts gains H.", "site_and_mechanism": "directly", "bonds_to_form": ["Ge72–F76", "Si46–H77"], "bonds_to_break": ["F76–H77", "Ge72–Si46"]}, "outcome": "One saddle was found on the path.", "values": [{"quantity": "barrier", "definition": "The energy of the saddle less that of the path's start.", "eV": {"r²SCAN+rVV10": 2.02, "CCSD(T) on a cluster": 2.42, "HSE06-D3(BJ)": 2.23, "rev-vdW-DF2": 1.98, "RPBE": 2.03, "ωB97M-V on a cluster": 2.31}, "agreement": "The slab's 3 methods with dispersion span 0.25 eV, or 12% of r²SCAN+rVV10's value.", "zero_point_term_to_add_eV": {"r²SCAN+rVV10": -0.13}}, {"quantity": "saddle's energy from the gas", "definition": "The energy of the saddle less that of the reactants apart. It's negative where the saddle lies below the gas's level.", "eV": {"r²SCAN+rVV10": 1.73, "CCSD(T) on a cluster": 2.22, "HSE06-D3(BJ)": 1.98, "rev-vdW-DF2": 1.71, "RPBE": 1.95, "ωB97M-V on a cluster": 2.07}, "agreement": "The slab's 3 methods with dispersion agree on the sign, and span 0.27 eV, or 16% of r²SCAN+rVV10's value. RPBE, without dispersion, has the same sign as r²SCAN+rVV10.", "zero_point_term_to_add_eV": {"r²SCAN+rVV10": -0.08}}, {"quantity": "reverse barrier", "definition": "The energy of the saddle less that of the path's end.", "eV": {"r²SCAN+rVV10": 1.95, "CCSD(T) on a cluster": 2.33, "HSE06-D3(BJ)": 1.96, "rev-vdW-DF2": 1.81, "RPBE": 2.17, "ωB97M-V on a cluster": 2.23}, "agreement": "The slab's 3 methods with dispersion span 0.15 eV, or 8% of r²SCAN+rVV10's value.", "zero_point_term_to_add_eV": {"r²SCAN+rVV10": -0.1}}, {"quantity": "adsorption energy", "definition": "The energy of the path's start less that of the reactants apart. It's negative where the gas binds, before it reacts. Only places near the reacting sites were searched.", "eV": {"r²SCAN+rVV10": -0.29, "CCSD(T) on a cluster": -0.21, "HSE06-D3(BJ)": -0.25, "rev-vdW-DF2": -0.26, "RPBE": -0.08, "ωB97M-V on a cluster": -0.24}, "agreement": "The slab's 3 methods with dispersion agree on the sign, and span 0.04 eV, or 14% of r²SCAN+rVV10's value. RPBE, without dispersion, has the same sign as r²SCAN+rVV10.", "zero_point_term_to_add_eV": {"r²SCAN+rVV10": 0.05}}, {"quantity": "reaction energy", "definition": "The energy of the products apart less that of the reactants apart. It's negative where the step releases energy. The surface after was relaxed from this path's end, and may not be in its lowest form.", "eV": {"r²SCAN+rVV10": 0.04, "CCSD(T) on a cluster": 0.19, "HSE06-D3(BJ)": 0.36, "rev-vdW-DF2": 0.15, "RPBE": -0.37, "ωB97M-V on a cluster": 0.15}, "agreement": "The slab's 3 methods with dispersion agree on the sign, and span 0.32 eV. RPBE, without dispersion, has the opposite sign to r²SCAN+rVV10.", "zero_point_term_to_add_eV": {"r²SCAN+rVV10": 0.0}}, {"quantity": "reaction energy before anything leaves", "definition": "The energy of the path's end less that of the reactants apart.", "eV": {"r²SCAN+rVV10": -0.22, "CCSD(T) on a cluster": -0.11, "HSE06-D3(BJ)": 0.03, "rev-vdW-DF2": -0.1, "RPBE": -0.22, "ωB97M-V on a cluster": -0.16}, "agreement": "The slab's 3 methods with dispersion lie on both sides of zero, and span 0.25 eV, or 114% of r²SCAN+rVV10's value. RPBE, without dispersion, has the same sign as r²SCAN+rVV10.", "zero_point_term_to_add_eV": {"r²SCAN+rVV10": 0.02}}, {"quantity": "desorption energy of what leaves", "definition": "The energy of the products apart less that of the path's end. It includes the surface's relaxation afterwards, and no barrier to it was searched for.", "eV": {"r²SCAN+rVV10": 0.25, "CCSD(T) on a cluster": 0.29, "HSE06-D3(BJ)": 0.33, "rev-vdW-DF2": 0.24, "RPBE": -0.16, "ωB97M-V on a cluster": 0.3}, "agreement": "The slab's 3 methods with dispersion agree on the sign, and span 0.09 eV, or 36% of r²SCAN+rVV10's value. RPBE, without dispersion, has the opposite sign to r²SCAN+rVV10.", "zero_point_term_to_add_eV": {"r²SCAN+rVV10": -0.01}}], "rate_constants": {"about": "log₁₀ of rates in s⁻¹ over one saddle at one site, by harmonic transition-state theory. Each takes its method's energies, and r²SCAN+rVV10's quantum vibrations of the atoms that the zero-point terms cover, with those under 50 cm⁻¹ raised to that. The spread is that of the methods with dispersion. It isn't the whole error, since tunnelling, other paths, anharmonic motion and the other atoms' entropy are left out. None is given where a barrier is too low for the theory, or from a molecule that the method binds by under 3kT. They haven't been checked against measurements, and aren't rates of growth or etching.", "tables": [{"of": "From the gas over the saddle. It's for a free site and an ideal gas at 1 Torr, and holds while adsorbed molecules mostly desorb again. None is given where they would mostly fill the site.", "rates": [{"celsius": 25, "log10_per_second": {"r²SCAN+rVV10": -25.0, "CCSD(T) on a cluster": -33.2, "HSE06-D3(BJ)": -29.2, "rev-vdW-DF2": -24.7, "RPBE": -28.7, "ωB97M-V on a cluster": -30.7}, "spread_in_decades": 8.5}, {"celsius": 250, "log10_per_second": {"r²SCAN+rVV10": -13.1, "CCSD(T) on a cluster": -17.8, "HSE06-D3(BJ)": -15.5, "rev-vdW-DF2": -12.9, "RPBE": -15.2, "ωB97M-V on a cluster": -16.3}, "spread_in_decades": 4.9}, {"celsius": 600, "log10_per_second": {"r²SCAN+rVV10": -6.6, "CCSD(T) on a cluster": -9.4, "HSE06-D3(BJ)": -8.1, "rev-vdW-DF2": -6.5, "RPBE": -7.9, "ωB97M-V on a cluster": -8.6}, "spread_in_decades": 2.9}]}, {"of": "From the path's start over the saddle. The molecule can desorb instead, so this doesn't rank gases by how readily they react.", "rates": [{"celsius": 25, "log10_per_second": {"r²SCAN+rVV10": -20.2, "CCSD(T) on a cluster": -27.1, "HSE06-D3(BJ)": -23.8, "rev-vdW-DF2": -19.5, "RPBE": null, "ωB97M-V on a cluster": -25.1}, "spread_in_decades": 7.6}, {"celsius": 250, "log10_per_second": {"r²SCAN+rVV10": -6.6, "CCSD(T) on a cluster": -10.5, "HSE06-D3(BJ)": -8.6, "rev-vdW-DF2": -6.2, "RPBE": null, "ωB97M-V on a cluster": -9.4}, "spread_in_decades": 4.3}, {"celsius": 600, "log10_per_second": {"r²SCAN+rVV10": 0.6, "CCSD(T) on a cluster": null, "HSE06-D3(BJ)": null, "rev-vdW-DF2": null, "RPBE": null, "ωB97M-V on a cluster": null}}]}, {"of": "Backwards from the path's end over the saddle. The molecule can desorb instead, so this doesn't rank gases by how readily they react.", "rates": [{"celsius": 25, "log10_per_second": {"r²SCAN+rVV10": -19.0, "CCSD(T) on a cluster": -25.4, "HSE06-D3(BJ)": -19.1, "rev-vdW-DF2": -16.7, "RPBE": null, "ωB97M-V on a cluster": -23.7}, "spread_in_decades": 8.7}, {"celsius": 250, "log10_per_second": {"r²SCAN+rVV10": -5.4, "CCSD(T) on a cluster": -9.1, "HSE06-D3(BJ)": -5.5, "rev-vdW-DF2": -4.1, "RPBE": null, "ωB97M-V on a cluster": -8.1}, "spread_in_decades": 5.0}, {"celsius": 600, "log10_per_second": {"r²SCAN+rVV10": 1.8, "CCSD(T) on a cluster": -0.4, "HSE06-D3(BJ)": 1.8, "rev-vdW-DF2": 2.6, "RPBE": null, "ωB97M-V on a cluster": 0.2}, "spread_in_decades": 3.0}]}]}, "notes": ["A separate search over sites and conformers found no product of this equation alone that lies more than 0.05 eV below this path's."], "states": {"about": "All of these are r²SCAN+rVV10's, unless a key names another method. An atom's number is its place in the cell, and a bonded neighbour is any atom within about 1.3 times the sum of the covalent radii, which at a saddle can be a mere contact. Energies count from the surface before the step, with any arriving gas far away. An imaginary wavenumber is from DFT's curvature along a direction that the optimiser's model gave, so its size is roughly a lower limit. Stiff vibrations are the harmonic ones above 1300 cm⁻¹, of the atoms around the reacting bonds alone. A slab's gap and edges are those of the whole thin slab at its k-points, surface states and underside included, so they aren't the material's own. Those points omit Γ, so they can overstate even the slab's gap, and serve only to compare states. Where a molecule has no bound empty level, its LUMO is a state of its box. The dipole is the whole cell's, and is positive where its positive end is on top. Bader's charges are left out where their basins were doubtful, and on a slab with covalent bonds between like atoms, where their signs can mislead. Hirshfeld's are on another scale, and are usually several times smaller. ", "in_order": [{"state": "the surface before the step", "is": "a minimum", "lengths_Å": {"Ge72–Si46": 2.39}, "stiff_vibrations_per_cm": [2112], "bonded_neighbours_Å": {"Si46": "Si37 2.35, Si45 2.35, Si43 2.35, Ge72 2.39", "Ge72": "H73 1.53, Cl75 2.16, Cl74 2.16, Si46 2.39"}, "hirshfeld_charges_e": {"Si46": 0.01, "Ge72": 0.28}, "gap_eV": {"r²SCAN+rVV10": 1.43, "HSE06-D3(BJ)": 1.85}, "band_edges_from_the_vacuum_eV": {"r²SCAN+rVV10": {"highest_filled": -5.54, "lowest_empty": -4.11}, "HSE06-D3(BJ)": {"highest_filled": -5.78, "lowest_empty": -3.93}}, "dipole_e_Å": -0.31}, {"state": "the arriving gas", "is": "a molecule of HF", "lengths_Å": {"F76–H77": 0.92}, "stiff_vibrations_per_cm": [4055], "bonded_neighbours_Å": {"F76": "H77 0.92", "H77": "F76 0.92"}, "hirshfeld_charges_e": {"F76": -0.22, "H77": 0.22}, "homo_lumo_gap_eV": {"r²SCAN+rVV10": 9.72, "HSE06-D3(BJ)": 10.73}}, {"state": "the path's start", "is": "a minimum", "energy_eV": -0.29, "lengths_Å": {"Ge72–F76": 4.04, "Si46–H77": 4.48, "F76–H77": 0.93, "Ge72–Si46": 2.39}, "stiff_vibrations_per_cm": [2116, 3772], "bonded_neighbours_Å": {"Si46": "Si37 2.35, Si45 2.35, Si43 2.35, Ge72 2.39", "Ge72": "H73 1.53, Cl74 2.16, Cl75 2.20, Si46 2.39", "F76": "H77 0.93", "H77": "F76 0.93"}, "hirshfeld_charges_e": {"Si46": 0.01, "Ge72": 0.28, "F76": -0.21, "H77": 0.13}, "gap_eV": {"r²SCAN+rVV10": 1.43, "HSE06-D3(BJ)": 1.85}, "dipole_e_Å": -0.34}, {"state": "the saddle", "is": "a saddle", "energy_eV": 1.73, "lengths_Å": {"Ge72–F76": 2.01, "Si46–H77": 1.75, "F76–H77": 1.26, "Ge72–Si46": 2.75}, "angles_deg": {"H77–F76–Ge72": 68, "Si46–Ge72–F76": 77, "F76–H77–Si46": 172, "Ge72–Si46–H77": 44}, "imaginary_wavenumber_per_cm": 1060, "stiff_vibrations_per_cm": [2009], "bonded_neighbours_Å": {"Si46": "H77 1.75, Si45 2.35, Si43 2.35, Si37 2.35, Ge72 2.75", "Ge72": "H73 1.54, H77 1.92, F76 2.01, Cl75 2.14, Cl74 2.14, Si46 2.75", "F76": "H77 1.26, Ge72 2.01", "H77": "F76 1.26, Si46 1.75, Ge72 1.92"}, "hirshfeld_charges_e": {"Si46": 0.01, "Ge72": 0.38, "F76": -0.19, "H77": 0.02}, "gap_eV": {"r²SCAN+rVV10": 1.43, "HSE06-D3(BJ)": 1.85}, "dipole_e_Å": -0.42}, {"state": "the path's end", "is": "a minimum", "energy_eV": -0.22, "lengths_Å": {"Ge72–F76": 1.73, "Si46–H77": 1.5, "F76–H77": 2.75, "Ge72–Si46": 4.19}, "stiff_vibrations_per_cm": [2148, 2197], "bonded_neighbours_Å": {"Si46": "H77 1.50, Si43 2.34, Si37 2.35, Si45 2.35", "Ge72": "H73 1.51, F76 1.73, Cl75 2.12, Cl74 2.12", "F76": "Ge72 1.73", "H77": "Si46 1.50"}, "hirshfeld_charges_e": {"Si46": 0.06, "Ge72": 0.46, "F76": -0.21, "H77": -0.08}, "gap_eV": {"r²SCAN+rVV10": 1.43, "HSE06-D3(BJ)": 1.85}, "dipole_e_Å": -0.15}, {"state": "the surface after the step", "is": "a minimum", "lengths_Å": {"Si46–H77": 1.5}, "stiff_vibrations_per_cm": [2145], "bonded_neighbours_Å": {"Si46": "H77 1.50, Si43 2.35, Si37 2.35, Si45 2.35", "H77": "Si46 1.50"}, "hirshfeld_charges_e": {"Si46": 0.06, "H77": -0.07}, "gap_eV": {"r²SCAN+rVV10": 1.43, "HSE06-D3(BJ)": 1.85}, "band_edges_from_the_vacuum_eV": {"r²SCAN+rVV10": {"highest_filled": -5.05, "lowest_empty": -3.62}, "HSE06-D3(BJ)": {"highest_filled": -5.31, "lowest_empty": -3.46}}, "dipole_e_Å": 0.0}, {"state": "the leaving gas", "is": "a molecule of GeHCl₂F", "lengths_Å": {"Ge72–F76": 1.72}, "stiff_vibrations_per_cm": [2203], "bonded_neighbours_Å": {"Ge72": "H73 1.51, F76 1.72, Cl75 2.12, Cl74 2.12", "F76": "Ge72 1.72"}, "hirshfeld_charges_e": {"Ge72": 0.48, "F76": -0.23}, "homo_lumo_gap_eV": {"r²SCAN+rVV10": 6.43, "HSE06-D3(BJ)": 7.43}}]}, "structures": {"about": "Positions in Å of the reacting groups and the atoms that hold them, with the vacuum along +z. The minima and saddles are r²SCAN+rVV10's. The slab is periodic in its plane, so two bonded atoms may be printed a cell apart.", "the path's start": "Si37 5.79 5.56 13.81; Si43 1.91 5.56 13.77; Si45 3.85 2.20 13.77; Si46 3.85 4.44 14.49; Ge72 3.69 4.35 16.87; H73 2.41 3.81 17.52; Cl74 5.32 3.24 17.76; Cl75 3.91 6.35 17.75; F76 7.07 6.40 17.71; H77 6.15 6.33 17.83", "the saddle": "Si37 5.79 5.56 13.74; Si43 1.91 5.56 13.79; Si45 3.85 2.20 13.79; Si46 3.86 4.44 14.48; Ge72 3.14 4.02 17.11; H73 1.96 3.33 16.38; Cl74 3.92 2.41 18.27; Cl75 2.15 5.56 18.22; F76 4.88 5.00 17.26; H77 4.53 4.82 16.06", "the path's end": "Si37 5.77 5.54 13.78; Si43 1.92 5.55 13.75; Si45 3.85 2.22 13.79; Si46 3.84 4.45 14.52; Ge72 4.49 2.68 18.27; H73 3.56 2.04 17.25; Cl74 5.30 1.27 19.63; Cl75 3.57 4.26 19.33; F76 5.85 3.38 17.47; H77 3.80 4.49 16.02"}, "run_times": ["relaxations with the learned potential PET-MAD and D3(BJ) (75 atoms): 39 s on 8 vCPUs (AMD EPYC).", "search for the step's paths with the learned potential PET-MAD and D3(BJ) (77 atoms): 1,937 s on 16 vCPUs (AMD EPYC).", "starts for a second search with the learned potential PET-MAD and D3(BJ) (77 atoms): 190 s on 8 vCPUs (AMD EPYC).", "searches for saddles and their ends with a learned potential, and not DFT (77 atoms): 40 s on one shared H100.", "single points on a second search's paths with the learned potential PET-MAD and D3(BJ) (77 atoms): 32 s on 4 vCPUs (AMD EPYC).", "search for the lowest product with the learned potential PET-MAD and D3(BJ) (77 atoms): 79 s on 16 vCPUs (AMD EPYC).", "first guesses at the step's saddles with the learned potential PET-MAD and D3(BJ) (77 atoms): 327 s on 16 vCPUs (AMD EPYC).", "relaxations with a learned potential, and not DFT (72 atoms): 17 s on one shared H100.", "checks of the proposed structures with the learned potential PET-MAD and D3(BJ) (77 atoms): 33 s on 8 vCPUs (AMD EPYC).", "single points of a molecule or a capped cluster in HSE06-D3(BJ), ωB97M-V, r²SCAN+rVV10, in a triple-zeta basis, in PySCF, 7 runs (2 to 19 atoms): 10 to 175 s each on 8 vCPUs (AMD EPYC).", "CCSD(T) of a molecule or a capped cluster in a triple-zeta basis, with MP2 in a quadruple-zeta one, in PySCF, 4 runs (17 to 19 atoms): 475 to 1,093 s each on 16 vCPUs (AMD EPYC, Intel Xeon).", "CCSD(T) of a molecule or a capped cluster in a triple-zeta basis, with MP2 in a quadruple-zeta one, in PySCF, 3 runs (2 to 14 atoms): 10 to 60 s each on 8 vCPUs (AMD EPYC)."]}